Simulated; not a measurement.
{"formula": "CuAs2O4", "space_group": "P4_2/mbc", "property": "the optical frequencies, with the atoms that move in each", "method": {"name": "lattice dynamics at Γ, starting from the crystal as relaxed in vdW-DF-cx", "program": "VASP 6.6.1", "run_in": "vdW-DF-cx", "as_run": ["VASP calculated the vibrations at Γ from displacements in vdW-DF-cx, for the relaxed crystal, in its magnetic order."], "in_general": "The harmonic frequencies at the zone centre of the primitive cell are calculated in the ground state's own method and magnetic order, for a metal or an insulator. They leave out the longitudinal shift, anharmonicity and the rest of the zone, so they can't show that a crystal is stable. Against 15 or more crystals' measurements, r²SCAN's and HSE06's highest frequency was typically 2 or 3% off, more if soft. Our DFT code gives the force constants, or VASP the forces on displaced atoms, from which our own scripts take them. The scripts impose the crystal's symmetry and the acoustic sum rule, and find the modes."}, "notes": ["VASP calculated the vibrations at Γ from displacements in vdW-DF-cx, for the relaxed crystal, in its magnetic order."], "caution": "Some of these results are doubtful; see the notes after them.", "structure": {"cell": {"a": 8.617, "c": 5.561}, "sites": [["Cu", "4d", 0, 0.5, 0.25], ["As", "8h", 0.1587, 0.2016, 0], ["O", "8g", 0.2015, 0.7015, 0.25], ["O", "8h", 0.1278, 0.4065, 0]], "relaxed_in": "vdW-DF-cx", "starting_structure": "a measured one from the Crystallography Open Database"}, "values": {"lowest_optical_vibration_at_Γ_in_cm⁻¹": -15, "highest_vibration_at_Γ_without_the_longitudinal_shift_in_cm⁻¹": 741}, "notes_on_the_results": {"notes": ["Optical vibrations at Γ in cm⁻¹, each with the element that has the largest share of its kinetic energy: 15i (72% O), 27 (71% As), 37 (×2, 57% As), 63 (×2, 51% As), 63 (72% As), 63 (67% As), 71 (62% O), 83 (×2, 44% As), 101 (×2, 65% Cu), 106 (×2, 70% O), 107 (71% As), 125 (75% As), 128 (×2, 52% O), 129 (75% As), 131 (73% As), 153 (48% O), 159 (52% O), 163 (×2, 62% As), 177 (×2, 62% Cu), 182 (56% As), 195 (65% As), 208 (57% O), 220 (56% O), 234 (72% As), 234 (×2, 43% O), 247 (81% As), 251 (×2, 55% O), 256 (×2, 56% As), 285 (58% O), 306 (52% O), 361 (×2, 83% O), 363 (59% O), 376 (×2, 98% O), 388 (65% O), 398 (×2, 46% O), 408 (49% O), 409 (72% O), 423 (56% O), 428 (×2, 76% O), 442 (82% O), 455 (86% O), 457 (85% O), 458 (×2, 86% O), 472 (81% O), 481 (×2, 78% O), 486 (78% O), 486 (77% O), 508 (82% O), 524 (99% O), 536 (×2, 93% O), 542 (100% O), 557 (×2, 89% O), 581 (90% O), 602 (92% O), 657 (×2, 89% O), 707 (91% O), 711 (×2, 90% O), 712 (90% O), 722 (89% O), 741 (90% O). In a polar crystal these are the transverse frequencies.", "The lowest frequency is too near zero to tell whether the crystal would distort, since for such a vibration a real one under 28 cm⁻¹ can't be told from an imaginary one.", "By site, the lowest vibration's kinetic energy is 62% O1 and 19% Cu.", "With an imaginary vibration, no element's frequency in step with its copies is given, nor the root mean square of all."], "on_the_method": {"caveats": ["The lowest frequency is too near zero to tell whether the crystal would distort, since for such a vibration a real one under 28 cm⁻¹ can't be told from an imaginary one."]}}, "run_times": {"this_calculation": ["VASP, vdW-DF-cx forces in one displaced cell for Γ phonons, 16 runs (28 atoms, 54 k-points, spin-polarised): 8.3 to 25 min each on 16 vCPUs (AMD EPYC), summing to 4.6 h."]}}